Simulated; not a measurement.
{"formula": "La4CoSn", "space_group": "C2/m", "property": "Bader charges", "method": {"name": "r²SCAN, with Bader's analysis of the density", "program": "our DFT code", "known_error": "In our tests on over 100 crystals, our DFT code's and VASP's mean charges of an element differed by 0.01 e in the median, and by about 0.3 e at most, in perchlorates, where our DFT code's match a calculation with all the electrons."}, "notes": ["Sites are numbered by element in the order of the structure's list, and are given only where an element's atoms differ by 0.05 e or more.", "A Bader charge is not an oxidation state: in a salt it's usually smaller, and in an alloy it also counts how the atoms share the space.", "Our own script averages the atoms' charges, and gives any maximum of the density on a bond between two like atoms of a non-metal or metalloid to those atoms.", "Electrons between the atoms, as in an electride, count as an atom's unless the density has a maximum there.", "The values leave out spin–orbit coupling.", "The remaining notes are on the crystal's structure and ground state.", "r²SCAN puts the magnetic metals Cr, Fe and Co too low in energy beside many of their compounds, so one that has been made can seem unstable, most of all where that element is among its competing phases."], "caution": "The crystal's structure or ground state is in some doubt; see the notes after the results.", "values": {"mean_charges_e": {"La": 0.82, "Co": -1.39, "Sn": -1.9}, "charges_of_unlike_sites_e": {"La1": 0.66, "La2": 0.98, "La3": 0.82}, "mean_basin_volumes_Å3": {"La": 28.6, "Co": 21.1, "Sn": 44.6}}, "structure": {"cell": {"a": 17.314, "b": 7.108, "c": 6.18, "beta": 108.78}, "sites": [["La", "4g", 0, 0.2437, 0], ["La", "4i", 0.2993, 0, 0.7986], ["La", "8j", 0.1174, 0.2455, 0.6058], ["Co", "4i", 0.4654, 0, 0.6501], ["Sn", "4i", 0.1928, 0, 0.1987]], "relaxed_in": "r²SCAN", "starting_structure": "a calculated one from the Alexandria database"}, "ground_state": {"method": "r²SCAN", "program": "our DFT code", "energy_above_hull_meV_per_atom": 41, "magnetic_order": "ferromagnetic", "kind_of_order_is_decided_in_this_method": false}, "notes_on_the_results": {"notes": ["The remaining notes are on the crystal's structure and ground state.", "The magnetic order is undecided, since the lowest states are too close to rank with confidence. DFT often gives a metal weak moments that the real one lacks, so this one's may not be real."]}, "run_times": {"this_property": ["Our DFT code, r²SCAN single point with Bader charges (12 atoms, 243 k-points, spin-polarised): 1.9 min on 16 vCPUs (AMD EPYC)."]}}